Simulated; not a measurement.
{"formula": "Y4AuC2", "space_group": "Cmcm", "property": "magnetic ground state among collinear orders", "method": {"name": "r²SCAN", "program": "dft", "known_error": "On metals with no moment on V to Ni or in an f shell in our tests, it told rightly whether a magnet has a net moment or is an antiferromagnet in 4 of 7, gave moments to 7 of 18 that have no magnetic order, and made weak magnets' moments several times too large. Its competing phases and elements may have used any of our builds. Put on one zero, their energies agreed within 0.13 meV per atom in nine of ten, but about one magnetic run in fifty ended in another state."}, "notes": ["The moments are spins alone, and a site's is that within a sphere whose radius is about 0.4 of its atom's shortest bond.", "A label such as Y1 counts that element's sites, in the structure's order.", "The values leave out spin–orbit coupling.", "r²SCAN can give a metal moments that are too large, or that the real one lacks, and can choose the wrong order."], "caution": "Some of these results are doubtful; see the notes after them.", "structure": {"cell": {"a": 3.694, "b": 12.224, "c": 12.95}, "sites": [["Y", "4a", 0, 0, 0], ["Y", "4c", 0, 0.4289, 0.25], ["Y", "8f", 0, 0.2644, 0.6041], ["Au", "4c", 0, 0.1129, 0.25], ["C", "8f", 0, 0.3645, 0.0616]], "relaxed_in": "r²SCAN", "starting_structure": "a calculated one from the Alexandria database"}, "values": {"magnetic_order": "antiferromagnetic", "kind_of_order_is_decided_in_this_method": false, "net_moment_μB_per_formula_unit": 0.0, "site_moments_μB": {"Y1": [0.06, -0.06], "Y2": [0.11, -0.11], "Au": [0.05, -0.05]}, "list_of_orders": [{"order": "the ground state's order", "energy_meV_per_magnetic_atom": -9.9}, {"order": "parallel spins with another filling of the orbitals", "energy_meV_per_magnetic_atom": -7.4}, {"order": "parallel spins", "energy_meV_per_magnetic_atom": 0}, {"order": "no moments", "energy_meV_per_magnetic_atom": 42}]}, "ground_state": {"method": "r²SCAN", "program": "dft", "energy_above_hull_meV_per_atom": 62}, "notes_on_the_results": {"notes": ["By their coarse meshes of k-points, the list's energies can be several meV off.", "The magnetic order is undecided, since the lowest states are too close to rank with confidence. One of them has a net moment of 1.0 μB per formula unit, and the values are for another. Spins are parallel out to 3.83 Å, and opposed in all of the Y1–Y2 pairs at 6.16 Å and in all of the Y1–Y1 pairs at 6.39 Å. The spins form alternating (102) layers, 1.6 Å apart.", "This is the lowest state found from eight collinear starts. The list's distances and energies, per magnetic atom, are from rougher runs with fewer k-points, on the structure relaxed from parallel spins. With the two compared states relaxed and with the full k-points, this state lies 10.9 meV per magnetic atom below the state that is the list's zero. Most of the moment lies outside the spheres of the atoms that count as magnetic, so these energies aren't couplings between those atoms' spins. The atoms that count as magnetic here are half of the Y."]}}